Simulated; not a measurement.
{"material": "amorphous SiO₂/largely crystalline HfO₂ with an oxide layer of 50% La and 50% Nb, at 10.9×10¹⁴ cations/cm²", "family": "thinner and thicker dipole layers between amorphous silica and largely crystalline hafnia", "design": {"dopant": "La", "codopant": "Nb", "share": 50, "cations": 12}, "added_cations_1e14_per_cm2": {"La": 5.44, "Nb": 5.44}, "method": "Learned potentials made this structure. NEP89 quenched the two films, and PET-MAD relaxed them, and then, with every mass set to 25 u, melted the middle of the stack at 5000 K, held it at 3200 K for 4.5 ps, cooled it to 1400 K in 9 ps and then to 100 K, and relaxed it. r²SCAN at 500 eV (PAW, Γ point, dipole correction) then relaxed it for up to 12 steps, towards 0.12 eV/Å. Atoms tagged 0 stayed where the potentials put them, and those tagged 2 moved as one body. The undoped stacks' and crystalline oxides' values were calculated beforehand in the DFT code, with the same PAW files. A threshold shift is the vacuum step of a blank, which is the same stack with a layer of HfO₂, less this stack's. The blank's layer has as many cations as this one. What HSE06 adds to the blank is taken from a blank with eight. No cell was tested for whether bonds still join the silica to the hafnia.", "check_against_measurements": "At this dose the method failed its check. With La, Al and Y, mean shifts from the blank were 0.37 V off, where predicting no shift gives 0.29, though the three came out in the measured order. From the stack with no layer, which wasn't the check's zero, they were 0.20 V off. The measured values were interpolated or scaled from other doses, and the other elements and quantities are unchecked at this one. Measured with La alone, in other stacks: −55 mV for each 10¹⁴/cm² (Suarez-Segovia et al., IEEE Electron Device Letters), and −0.35 V from a cap of unknown dose (Sato et al., VLSI Symposium 2008). No measured shift was compared for Nb.", "limits": "There is no silicon channel, gate metal or fixed charge, and the layer was put at the interface by hand. The potentials have no explicit long-range electrostatics. PET-MAD's energies favour large dipoles more than r²SCAN's do, so it probably exaggerates differences between layers. The slab's free faces can set its gap. The melt's height is fixed by an assumed volume for each oxide, which the added thickness mostly repeats.", "note": "This is one small glass. Its step scatters from glass to glass by 0.6 to 1.2 V, depending on the layer, so only the mean of many is a prediction. A state's shares are as the DFT code divides it among the atoms, and another division would give other shares.", "zero_of_the_shifts": "The blank only adds HfO₂ to HfO₂, which should shift nothing, yet its vacuum step lies 0.41 ± 0.05 V from that of the stack with no layer, for an unknown cause. So the zero of these shifts is unsure by about that much, and those from the blank were mostly more negative than the measured ones.", "threshold_shift_of_all_cells_V": {"mean": -0.447, "standard_error": 0.075, "cells": 128, "mean_from_the_stack_with_no_layer": -0.037}, "r2SCAN": {"vacuum_step_hafnia_less_silica_eV": 1.022, "slab_gap_eV": 2.951, "highest_filled_state_shares": {"O": 0.95, "Si": 0.0, "Hf": 0.04, "La": 0.0, "Nb": 0.0}, "lowest_empty_state_shares": {"O": 0.64, "Si": 0.36, "Hf": 0.0, "La": 0.0, "Nb": 0.0}, "threshold_shift_V": -2.572, "largest_force_left_eV_per_angstrom": 0.112, "dopants": {"La": {"effective_coordination_number": 5.56, "oxygen_bond_angstrom": 2.418, "share_of_its_oxygens_on_Si": 0.24, "share_of_its_oxygens_on_Hf": 0.68}, "Nb": {"effective_coordination_number": 4.43, "oxygen_bond_angstrom": 1.896, "share_of_its_oxygens_on_Si": 0.18, "share_of_its_oxygens_on_Hf": 0.64}}, "Si_O_Si_bridges": 41, "oxygens_on_one_Si": 13, "O_O_bonds": 0}, "structure_from_the_learned_potentials": {"cell_angstrom": [10.5, 10.5, 31.0], "elements": "O Si O Si O O O Si O O Si Si O O Si Si O Si O Si O O O O O O Si O O Si Si O Si O O O O O O O O O Si O Si Si Si Si O O O O O O O O Si Si O O O O Si Si O O Si O O O O Si O O Hf O Hf O O O O O O O Hf Hf O Hf O O O O O O O O O O O Hf O Hf O O O Hf Hf O Hf O Hf O O O O Hf O O O O O Hf Hf Hf O Hf O Hf O O O O O Hf Hf O Hf Hf Hf O Hf O Hf O O La O O La La O O O O O Nb O O O Nb Nb Nb O Nb O O Nb O O La O O La La O O O O O O", "tags": "100110101110011100010110001110011100100000011001011110001000101100111110121121111111111222122111222222212111222122212121222111112221211222211122111111111111111111111111111111111111", "positions_angstrom": [[5.006, 2.039, 12.163], [8.084, 5.656, 6.48], [2.458, 1.23, 7.676], [1.309, 3.174, 11.126], [4.285, 6.206, 9.767], [4.621, 7.228, 5.385], [2.255, 3.129, 9.766], [8.967, 0.831, 7.064], [10.222, 1.729, 15.196], [5.401, 6.625, 12.165], [4.703, 5.562, 11.192], [7.81, 8.662, 6.681], [7.625, 8.585, 8.314], [8.47, 7.036, 10.542], [1.844, 5.998, 11.789], [6.143, 8.792, 8.919], [8.011, 5.58, 8.108], [2.859, 3.557, 5.647], [8.404, 7.239, 6.153], [3.653, 3.723, 17.597], [5.014, 1.647, 7.123], [7.059, 2.054, 14.777], [2.133, 2.623, 12.38], [6.356, 9.006, 6.049], [0.539, 3.223, 7.844], [4.599, 8.04, 7.848], [5.944, 2.676, 11.039], [8.908, 4.558, 10.234], [6.081, 4.844, 14.686], [5.016, 5.669, 5.799], [3.93, 6.607, 8.274], [5.796, 8.214, 10.289], [1.222, 7.403, 9.122], [0.901, 4.758, 11.393], [9.648, 1.973, 6.116], [4.716, 5.544, 7.377], [1.587, 0.563, 10.243], [10.43, 6.488, 8.832], [6.643, 5.344, 5.715], [5.637, 10.237, 8.638], [2.336, 6.854, 8.032], [2.965, 3.714, 7.258], [6.07, 1.26, 8.27], [10.316, 2.512, 10.908], [5.615, 8.217, 11.94], [10.417, 3.417, 6.326], [4.815, 8.59, 6.319], [8.381, 7.476, 12.129], [9.85, 0.458, 8.359], [9.742, 10.061, 10.737], [7.128, 8.481, 12.416], [5.651, 4.293, 11.022], [1.812, 7.109, 10.603], [3.967, 4.629, 5.052], [7.546, 1.38, 7.622], [0.984, 8.976, 8.924], [9.853, 9.955, 12.343], [3.644, 0.997, 6.534], [3.87, 9.921, 6.104], [9.304, 4.615, 6.095], [7.563, 2.447, 11.094], [1.226, 3.705, 5.343], [8.976, 5.941, 9.423], [8.935, 3.305, 11.234], [8.76, 9.914, 6.276], [3.258, 1.998, 5.287], [0.331, 10.361, 9.551], [3.312, 5.237, 11.969], [5.65, 2.132, 9.532], [8.946, 3.562, 12.848], [8.282, 9.142, 17.816], [2.073, 2.758, 8.211], [1.545, 8.006, 22.404], [3.264, 9.117, 24.126], [9.33, 0.27, 18.84], [8.386, 2.391, 22.361], [1.511, 8.003, 24.412], [4.087, 7.164, 19.709], [6.458, 10.381, 19.612], [8.133, 5.468, 20.649], [0.027, 9.042, 19.504], [0.481, 6.254, 16.414], [6.703, 7.672, 19.923], [4.939, 2.552, 22.268], [6.864, 1.173, 21.603], [4.998, 8.993, 20.489], [0.886, 10.44, 21.898], [10.262, 0.09, 25.515], [8.51, 4.187, 25.941], [5.009, 4.187, 25.948], [8.77, 3.978, 15.441], [8.513, 1.381, 25.89], [1.514, 9.441, 25.938], [5.117, 0.042, 21.857], [1.635, 2.353, 22.196], [0.476, 4.403, 18.747], [10.261, 9.117, 24.125], [8.51, 9.439, 25.94], [5.011, 6.63, 25.891], [3.263, 5.337, 25.517], [10.258, 1.34, 23.93], [3.264, 0.086, 25.517], [1.508, 6.631, 25.883], [0.314, 10.285, 17.231], [1.507, 1.383, 25.887], [2.984, 0.642, 21.948], [7.467, 6.743, 18.128], [5.539, 5.183, 21.381], [6.762, 0.088, 25.517], [3.264, 3.867, 24.126], [8.51, 2.752, 24.415], [3.094, 4.292, 20.618], [6.758, 3.868, 24.127], [3.263, 1.34, 23.935], [5.012, 9.438, 25.944], [1.618, 3.088, 19.979], [6.756, 6.591, 23.935], [6.564, 2.566, 20.26], [6.759, 9.119, 24.125], [8.562, 7.967, 22.213], [10.261, 6.589, 23.93], [8.51, 8.002, 24.414], [6.76, 5.336, 25.519], [6.947, 6.741, 21.709], [5.169, 7.787, 22.182], [0.096, 8.096, 17.463], [0.767, 8.511, 15.42], [0.919, 0.055, 15.122], [1.514, 4.189, 25.94], [3.263, 6.59, 23.933], [5.015, 1.381, 25.893], [3.136, 1.616, 20.22], [8.513, 6.628, 25.884], [10.18, 1.651, 21.791], [3.847, 7.264, 17.746], [10.262, 3.865, 24.125], [5.011, 8.0, 24.416], [1.513, 2.751, 24.413], [10.262, 5.337, 25.514], [0.383, 1.429, 19.684], [10.431, 8.655, 21.504], [3.052, 9.489, 20.726], [5.01, 2.75, 24.417], [6.76, 1.342, 23.933], [8.598, 1.763, 17.899], [2.998, 6.447, 21.558], [8.03, 6.743, 16.064], [1.507, 6.81, 13.12], [6.709, 2.822, 17.206], [2.308, 10.451, 18.69], [5.854, 7.763, 17.271], [4.472, 9.182, 12.374], [4.309, 3.162, 16.235], [4.402, 9.397, 18.4], [2.301, 2.83, 17.927], [8.685, 2.126, 14.116], [2.616, 0.824, 14.771], [9.463, 6.651, 18.531], [10.394, 3.711, 21.041], [6.339, 9.651, 17.841], [1.747, 6.69, 15.032], [4.976, 3.585, 20.698], [9.614, 8.376, 12.626], [7.759, 5.465, 14.785], [8.298, 6.192, 13.091], [3.358, 5.309, 17.603], [9.892, 5.331, 20.073], [6.987, 4.943, 17.961], [2.024, 4.766, 14.903], [3.889, 3.378, 14.052], [3.344, 7.264, 15.632], [6.056, 0.458, 16.713], [0.436, 3.858, 16.518], [2.95, 0.394, 12.144], [8.752, 0.316, 20.906], [8.829, 0.499, 13.084], [4.767, 3.368, 18.718], [0.77, 10.265, 13.072], [0.438, 6.601, 20.814], [2.001, 8.096, 17.944]]}, "structure_after_r2SCAN": {"cell_angstrom": [10.5, 10.5, 31.0], "elements": "O Si O Si O O O Si O O Si Si O O Si Si O Si O Si O O O O O O Si O O Si Si O Si O O O O O O O O O Si O Si Si Si Si O O O O O O O O Si Si O O O O Si Si O O Si O O O O Si O O Hf O Hf O O O O O O O Hf Hf O Hf O O O O O O O O O O O Hf O Hf O O O Hf Hf O Hf O Hf O O O O Hf O O O O O Hf Hf Hf O Hf O Hf O O O O O Hf Hf O Hf Hf Hf O Hf O Hf O O La O O La La O O O O O Nb O O O Nb Nb Nb O Nb O O Nb O O La O O La La O O O O O O", "tags": "100110101110011100010110001110011100100000011001011110001000101100111110121121111111111222122111222222212111222122212121222111112221211222211122111111111111111111111111111111111111", "positions_angstrom": [[5.147, 2.014, 12.172], [8.084, 5.656, 6.48], [2.458, 1.23, 7.676], [1.369, 3.101, 11.137], [4.362, 6.225, 9.742], [4.621, 7.228, 5.385], [2.282, 3.134, 9.75], [8.967, 0.831, 7.064], [10.375, 1.41, 15.17], [5.434, 6.577, 12.152], [4.756, 5.538, 11.148], [7.81, 8.662, 6.681], [7.625, 8.585, 8.314], [8.432, 7.004, 10.507], [1.887, 5.917, 11.766], [6.161, 8.805, 8.955], [8.011, 5.58, 8.108], [2.859, 3.557, 5.647], [8.404, 7.239, 6.153], [3.991, 3.359, 17.504], [5.014, 1.647, 7.123], [7.272, 1.874, 14.842], [2.22, 2.56, 12.368], [6.356, 9.006, 6.049], [0.539, 3.223, 7.844], [4.599, 8.04, 7.848], [6.017, 2.658, 11.004], [8.975, 4.529, 10.223], [6.352, 4.713, 14.554], [5.016, 5.669, 5.799], [3.93, 6.607, 8.274], [5.822, 8.265, 10.336], [1.221, 7.403, 9.131], [0.935, 4.683, 11.397], [9.648, 1.973, 6.116], [4.716, 5.544, 7.377], [1.616, 0.571, 10.239], [10.43, 6.488, 8.832], [6.643, 5.344, 5.715], [5.637, 10.237, 8.638], [2.336, 6.854, 8.032], [2.965, 3.714, 7.258], [6.07, 1.26, 8.27], [10.366, 2.461, 10.906], [5.666, 8.175, 11.997], [10.417, 3.417, 6.326], [4.815, 8.59, 6.319], [8.43, 7.392, 12.113], [9.85, 0.458, 8.359], [9.771, 10.018, 10.703], [7.186, 8.379, 12.47], [5.722, 4.276, 11.004], [1.818, 7.058, 10.599], [3.967, 4.629, 5.052], [7.546, 1.38, 7.622], [0.984, 8.976, 8.924], [9.914, 9.861, 12.3], [3.644, 0.997, 6.534], [3.87, 9.921, 6.104], [9.304, 4.615, 6.095], [7.627, 2.415, 10.964], [1.226, 3.705, 5.343], [8.988, 5.915, 9.423], [8.988, 3.261, 11.218], [8.76, 9.914, 6.276], [3.258, 1.998, 5.287], [0.362, 10.372, 9.551], [3.362, 5.171, 11.867], [5.631, 2.14, 9.511], [8.941, 3.464, 12.836], [8.7, 8.686, 17.713], [2.073, 2.758, 8.211], [1.946, 7.58, 22.319], [3.666, 8.668, 24.04], [9.661, -0.152, 18.828], [8.777, 1.985, 22.264], [1.914, 7.554, 24.326], [4.478, 6.767, 19.575], [6.928, 9.962, 19.448], [8.489, 5.011, 20.58], [0.384, 8.626, 19.452], [0.804, 5.882, 16.407], [7.088, 7.24, 19.845], [5.346, 2.112, 22.187], [7.257, 0.782, 21.525], [5.424, 8.585, 20.372], [1.3, 10.008, 21.811], [10.665, -0.359, 25.429], [8.913, 3.738, 25.855], [5.412, 3.738, 25.862], [9.118, 3.724, 15.355], [8.916, 0.932, 25.804], [1.917, 8.992, 25.853], [5.542, -0.382, 21.733], [2.037, 1.913, 22.105], [0.8, 3.97, 18.68], [10.664, 8.668, 24.04], [8.913, 8.99, 25.855], [5.414, 6.181, 25.805], [3.666, 4.888, 25.431], [10.661, 0.891, 23.844], [3.666, -0.363, 25.432], [1.911, 6.182, 25.798], [0.624, 9.932, 17.222], [1.91, 0.934, 25.801], [3.382, 0.204, 21.862], [7.813, 6.309, 18.073], [5.9, 4.748, 21.297], [7.165, -0.361, 25.431], [3.667, 3.418, 24.04], [8.913, 2.303, 24.329], [3.444, 3.883, 20.537], [7.16, 3.419, 24.041], [3.666, 0.891, 23.849], [5.415, 8.989, 25.858], [1.982, 2.66, 19.897], [7.159, 6.142, 23.849], [6.896, 2.134, 20.129], [7.162, 8.67, 24.039], [8.948, 7.513, 22.134], [10.664, 6.14, 23.845], [8.913, 7.554, 24.329], [7.163, 4.887, 25.433], [7.33, 6.301, 21.643], [5.569, 7.37, 22.077], [0.375, 7.704, 17.456], [0.936, 8.148, 15.388], [1.02, -0.306, 15.137], [1.917, 3.74, 25.855], [3.666, 6.142, 23.847], [5.418, 0.932, 25.807], [3.538, 1.211, 20.137], [8.916, 6.179, 25.799], [10.581, 1.218, 21.73], [4.191, 6.897, 17.636], [10.665, 3.416, 24.04], [5.414, 7.551, 24.33], [1.916, 2.302, 24.327], [10.665, 4.888, 25.428], [0.757, 0.994, 19.634], [10.82, 8.218, 21.453], [3.467, 9.061, 20.63], [5.413, 2.301, 24.332], [7.163, 0.893, 23.847], [9.017, 1.386, 17.896], [3.412, 6.057, 21.459], [8.403, 6.405, 15.98], [1.598, 6.664, 13.135], [7.047, 2.329, 17.349], [2.661, 10.023, 18.616], [6.219, 7.317, 17.159], [4.526, 9.128, 12.447], [4.658, 2.838, 16.129], [4.809, 9.006, 18.292], [2.652, 2.456, 17.831], [8.862, 1.968, 14.128], [2.714, 0.402, 14.781], [9.793, 6.217, 18.49], [10.796, 3.293, 20.993], [6.743, 9.195, 17.691], [2.001, 6.422, 15.013], [5.308, 3.156, 20.629], [9.685, 8.28, 12.548], [8.084, 5.198, 14.673], [8.453, 6.07, 13.005], [3.68, 4.942, 17.476], [10.26, 4.899, 20.032], [7.316, 4.53, 17.827], [2.31, 4.507, 14.792], [4.339, 3.491, 14.029], [3.654, 6.953, 15.509], [6.504, -0.012, 16.545], [0.783, 3.503, 16.436], [2.999, 0.353, 12.284], [9.131, -0.122, 20.886], [8.881, 0.404, 13.003], [5.09, 3.008, 18.638], [0.83, 10.106, 13.038], [0.821, 6.191, 20.716], [2.341, 7.722, 17.834]]}, "run_times": ["melt and quench of 2 cells with the learned potential PET-MAD, 64 runs (180 atoms): 2,250 to 5,180 s each on 4 vCPUs (AMD EPYC, Intel Xeon).", "r²SCAN relaxation, 128 runs (180 atoms): 137 to 967 s each on 16 vCPUs (AMD EPYC, Intel Xeon).", "HSE06 single point, 4 runs (180 atoms): 591 to 1,078 s each on 16 vCPUs (AMD EPYC, Intel Xeon)."]}